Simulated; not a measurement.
{"material": "amorphous Fe₃₀Co₂₈Ni₂₂Zr₂₀", "nominal_atomic_percent": {"Co": 28.0, "Fe": 30.0, "Ni": 22.0, "Zr": 20.0}, "how_its_cells_were_made": "The learned potential PET-OMat-S 1.0 cooled 4 melts of about 100 atoms (starting temperature 1700 to 1900 K) at 14 to 15 K/ps, with its pressure corrected to DFT's, to 45% of their starting temperature, and then to 300 K in a few ps. VASP, in r²SCAN at one k-point, with collinear spin from a ferromagnetic start, then relaxed each glass's atoms and volume at 0 K. So fast a quench leaves more disorder than a real glass has, and the composition may really crystallise or unmix.", "cell": "Number 2 of 4. One cell's values scatter about the glass's.", "atoms_in_the_cell": {"Co": 28, "Fe": 30, "Ni": 22, "Zr": 20}, "structure": {"method": "A learned potential's quench, relaxed in r²SCAN by VASP.", "cubic_cell_side_angstrom": 11.022, "positions_angstrom": {"Co": [[2.54, 10.21, 4.92], [0.6, 9.07, 10.8], [2.58, 3.26, 6.19], [3.66, 0.4, 9.45], [8.33, 0.06, 0.49], [3.7, 8.41, 4.1], [10.47, 1.59, 8.47], [1.53, 4.47, 2.05], [5.3, 2.38, 9.85], [3.09, 10.98, 7.08], [1.25, 9.42, 6.79], [7.01, 2.67, 6.15], [10.17, 1.03, 4.0], [3.1, 4.08, 3.81], [4.93, 3.49, 5.22], [9.96, 10.47, 7.44], [0.06, 9.84, 4.46], [10.14, 5.11, 2.75], [5.48, 1.1, 4.83], [0.72, 6.59, 9.84], [9.13, 1.47, 6.46], [6.28, 6.52, 1.77], [8.87, 6.74, 1.42], [4.68, 6.91, 0.09], [8.61, 1.71, 2.29], [3.15, 2.79, 10.19], [1.79, 2.09, 8.43], [1.29, 0.65, 3.23]], "Fe": [[5.07, 8.61, 2.28], [4.32, 1.19, 0.69], [10.69, 5.94, 7.84], [2.5, 2.31, 2.15], [5.23, 10.28, 7.95], [10.75, 4.93, 0.47], [9.98, 7.82, 3.56], [9.93, 6.0, 5.38], [3.63, 10.94, 2.75], [1.63, 7.11, 7.26], [4.03, 9.65, 0.46], [8.89, 10.08, 5.35], [9.59, 7.55, 10.31], [8.0, 7.8, 5.4], [7.81, 0.99, 4.44], [1.52, 7.9, 4.97], [6.87, 3.0, 3.64], [5.79, 7.16, 4.18], [5.49, 4.94, 3.43], [10.51, 0.16, 1.64], [7.09, 0.33, 6.65], [10.91, 8.55, 8.59], [3.14, 1.58, 4.65], [1.06, 10.85, 8.66], [1.21, 5.17, 5.76], [10.28, 8.19, 6.24], [0.39, 6.92, 1.38], [0.95, 6.07, 3.64], [4.76, 2.31, 2.94], [10.81, 2.72, 2.17]], "Ni": [[6.74, 2.01, 0.7], [8.0, 5.96, 3.58], [8.53, 6.69, 7.52], [2.47, 7.71, 0.34], [4.19, 6.74, 8.3], [9.94, 10.55, 9.95], [9.12, 5.27, 9.93], [4.56, 4.84, 9.71], [6.01, 7.62, 7.0], [8.81, 10.3, 2.97], [7.12, 3.73, 9.94], [2.48, 5.34, 0.05], [0.98, 3.06, 4.25], [9.8, 8.93, 1.31], [0.09, 3.44, 6.8], [0.07, 3.92, 9.18], [5.92, 10.84, 10.47], [1.18, 3.13, 0.11], [3.66, 8.57, 6.58], [5.64, 4.29, 7.73], [7.54, 8.34, 3.01], [5.5, 8.56, 9.44]], "Zr": [[8.72, 3.81, 7.87], [9.64, 2.33, 10.75], [2.8, 8.79, 9.09], [5.75, 9.61, 5.16], [0.76, 1.05, 6.07], [1.57, 9.13, 2.38], [2.37, 4.75, 8.42], [6.34, 0.03, 2.31], [7.2, 8.71, 0.4], [7.91, 4.34, 1.39], [3.38, 6.46, 2.5], [9.36, 3.43, 4.64], [3.83, 5.97, 5.78], [7.56, 1.08, 9.05], [7.92, 9.09, 8.19], [1.66, 0.55, 0.15], [6.74, 6.24, 9.4], [4.62, 2.0, 7.42], [6.95, 5.31, 5.84], [4.72, 4.04, 0.98]]}}, "density": {"method": "The volume that VASP's r²SCAN gave after the learned potential's quench.", "known_error": "Against 31 measured amorphous metals it was 3% high on average, and its root-mean-square error in a change was 9%.", "g_per_cm3": 7.99}}